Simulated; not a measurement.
{"formula": "Mo9O26", "space_group": "P2/c", "property": "surface energy and work function", "of": {"face": "(1 0 2)", "terminations": ["O, with O at 0.38 Å, O at 0.72 Å and MoO2 at 1.11 Å beneath it as cut", "O, with O at 0.47 Å and MoO at 0.64 Å beneath it as cut"]}, "method": {"name": "r²SCAN on a slab", "program": "dft"}, "notes": ["The cut breaks 7.0 Mo–O (1.83 to 2.08 Å) bonds per nm², for the two new faces together.", "The slab's two sides differ, so its energy and stress are their means, and any pair of numbers is in the order of the terminations.", "The slab is bare and stoichiometric. A learned potential (PET-OMat) chose its cut and starting positions, from which r²SCAN relaxed it, with its middle held."], "caution": "Some of these results are doubtful; see the notes after them.", "values": {"mean_surface_energy_J_per_m2": null, "work_function_eV": null}, "structure": {"cell": {"a": 14.589, "b": 4.078, "c": 16.906, "beta": 95.33}, "sites": [["Mo", "2e", 0, 0.0809, 0.25], ["Mo", "4g", 0.1113, 0.0837, 0.9559], ["Mo", "4g", 0.2213, 0.0887, 0.6621], ["Mo", "4g", 0.3348, 0.0895, 0.3676], ["Mo", "4g", 0.4528, 0.0937, 0.5823], ["O", "2a", 0, 0, 0], ["O", "2e", 0, 0.4966, 0.25], ["O", "4g", 0.0598, -0.0033, 0.3537], ["O", "4g", 0.1138, 0.0122, 0.7062], ["O", "4g", 0.1144, 0.5, 0.9574], ["O", "4g", 0.1722, 0.0078, 0.561], ["O", "4g", 0.2276, 0.4946, 0.1642], ["O", "4g", 0.2333, 0.004, 0.4183], ["O", "4g", 0.2867, 0.0129, 0.2675], ["O", "4g", 0.3391, 0.493, 0.8712], ["O", "4g", 0.3468, 0.012, 0.6229], ["O", "4g", 0.4206, 0.002, 0.4705], ["O", "4g", 0.454, 0.4882, 0.0782], ["O", "4g", 0.4602, 0.011, 0.8351]], "relaxed_in": "r²SCAN", "starting_structure": "a calculated one from the Materials Project", "slab": {"atoms": 140, "thickness_A": 14.0, "surface_cell": {"a": 4.08, "b": 35.05, "gamma": 90.0}}}, "ground_state": {"method": "r²SCAN", "program": "dft", "energy_above_hull_meV_per_atom": 0, "magnetic_order": "none"}, "notes_on_the_results": {"notes": ["More than 3.5 Å below the face, neighbouring atoms move 0.5 Å against each other as the slab relaxes, so it may no longer be a piece of this crystal. So its figures are unreliable, and none is given as a value.", "In r²SCAN+U (U = 2.7 eV on Mo) the crystal has a gap of 0.32 eV. Here it's relaxed and cut without the U, which our slabs keep only for closed shells, or for magnets with a clear gap. The slab's d or f electrons may still have settled in other orbitals than the crystal's, which isn't checked directly.", "The remaining notes are on the crystal's structure and ground state.", "The ground state's bands, in r²SCAN, touch or overlap only slightly, and that functional can close a real gap."], "on_the_method": {"known_error": "None applies, since it gives no value."}}, "run_times": {"this_property": ["The learned potential PET-OMat, first guess at the structure, which DFT may not use (70 atoms): 16 s on 4 vCPUs (AMD EPYC).", "The learned potential PET-OMat, screening and relaxations of candidate slabs, 4 runs: from 3.1 min (at most 112 atoms, 1 face) to 13 min (at most 200 atoms, 5 faces) on 16 vCPUs (AMD EPYC), summing to 24 min.", "r²SCAN relaxation in a fixed cell, 2 runs (cell with vacuum): 8 s (70 atoms, 27 k-points, 9 steps) and 31 s (140 atoms, 18 k-points, 13 steps) on one H100 GPU.", "r²SCAN relaxation in a fixed cell (70 atoms, 27 k-points, cell with vacuum, 12 steps): 5.1 min on 16 vCPUs (AMD EPYC).", "r²SCAN single point, 5 runs: from 2.2 min (70 atoms, 280 k-points) to 7.2 min (140 atoms, 28 k-points, cell with vacuum) on 16 vCPUs, summing to 21 min.", "r²SCAN single point (70 atoms, 280 k-points): 6 s on one H100 GPU.", "r²SCAN single point with band energies, 4 runs (70 atoms, 56 k-points, cell with vacuum): from 3.0 min (bands at 21 k-points) to 3.9 min (bands at 26 k-points) on 16 vCPUs (AMD EPYC), summing to 14 min.", "r²SCAN relaxation in a fixed cell, 2 runs (70 atoms, 27 k-points, cell with vacuum): 2.6 min (8 steps) and 3.2 min (9 steps) on 16 vCPUs (AMD EPYC).", "r²SCAN single point, 2 runs (70 atoms, 56 k-points, cell with vacuum): 2.3 to 3.4 min each on 16 vCPUs (AMD EPYC).", "Together these used 20 vCPU-hours and 44 s of an H100.", "These runs were for 5 cuts of its faces together."]}}